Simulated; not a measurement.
{"formula": "Al2GeO4F2", "space_group": "Pnma", "property": "dielectric response", "method": {"name": "r²SCAN perturbation theory, at 0 K", "program": "dft", "known_error": "In our tests against measurements, in r²SCAN, electronic permittivities of main-group and closed-shell compounds were typically 4% too high (65 crystals), and static ones under 20 were 4% off (85, mostly measured at room temperature)."}, "notes": ["The indices and the reflectance, at normal incidence, hold well below the gap and above the vibrations, and the polarisability is by Clausius and Mossotti's relation. A single permittivity is a mean over directions, and the single index and the reflectance follow from the mean electronic permittivity. The principal indices are listed lowest first, and the birefringence is their spread.", "Tensors have x along a and y in the plane of a and b, and a Born tensor is that of the atom at its site's listed position, with a row for each direction of the field. An element's sites are numbered in the structure's order.", "The listed frequencies are harmonic, at Γ and transverse, with each degenerate set given once. Stability away from Γ wasn't calculated.", "The remaining notes are on the crystal's structure and ground state.", "The gap in r²SCAN is typically 20 to 30% too narrow, by our tests."], "structure": {"cell": {"a": 8.988, "b": 8.529, "c": 4.758}, "sites": [["Al", "8d", 0.131, 0.082, 0.093], ["Ge", "4c", 0.4399, 0.25, 0.9003], ["O", "4c", 0.0345, 0.25, 0.2786], ["O", "4c", 0.2462, 0.25, 0.9563], ["O", "8d", 0.0088, 0.5838, 0.2063], ["F", "8d", 0.249, 0.5534, 0.8959]], "relaxed_in": "r²SCAN", "starting_structure": "a measured one from the Crystallography Open Database"}, "values": {"static_permittivity": 6.85, "electronic_permittivity": 2.75, "ionic_permittivity": 4.1, "refractive_index": 1.66, "principal_refractive_indices": [1.657, 1.658, 1.66], "birefringence": 0.003, "reflectance_below_the_gap": 0.061, "electronic_polarisability_Å3_per_formula_unit": 8.02, "static_permittivity_tensor": [[6.88, 0, 0], [0, 6.65, 0], [0, 0, 7.03]], "electronic_permittivity_tensor": [[2.75, 0, 0], [0, 2.75, 0], [0, 0, 2.76]], "born_charges_e": [{"site": "Al", "mean": 3.08, "tensor": [[3.08, 0.15, -0.03], [0.05, 3.15, -0.23], [-0.1, 0.17, 3.02]]}, {"site": "Ge", "mean": 3.32, "tensor": [[3.36, 0, 0.01], [0, 3.26, 0], [-0.1, 0, 3.35]]}, {"site": "O1", "mean": -1.83, "tensor": [[-1.59, 0, 0.65], [0, -1.76, 0], [0.67, 0, -2.14]]}, {"site": "O2", "mean": -1.79, "tensor": [[-2.47, 0, 0.4], [0, -1.62, 0], [0.41, 0, -1.28]]}, {"site": "O3", "mean": -1.81, "tensor": [[-1.54, 0.08, -0.3], [0.07, -2.06, -0.52], [-0.31, -0.42, -1.82]]}, {"site": "F", "mean": -1.13, "tensor": [[-1.19, -0.14, 0.34], [-0.17, -1.03, 0.2], [0.32, 0.19, -1.16]]}], "infrared_active_frequencies_cm-1": [159, 166, 168, 223, 240, 257, 264, 284, 289, 311, 319, 346, 347, 349, 363, 392, 409, 412, 416, 455, 467, 498, 508, 540, 546, 548, 561, 570, 595, 640, 648, 686, 729, 737, 738, 837, 842, 873, 875], "permittivity_that_each_adds": [0.07, 0.03, 0.06, 0.03, 0.17, 0.16, 0.09, 0.07, 0.07, 0.03, 0.03, 0.01, 0.03, 0.02, 0.13, 0.14, 0.37, 0.24, 0.21, 0.24, 0.0, 0.13, 0.05, 0.02, 0.11, 0.26, 0.05, 0.38, 0.23, 0.0, 0.02, 0.06, 0.2, 0.18, 0.18, 0.01, 0.0, 0.0, 0.02], "other_optical_frequencies_cm-1": [139, 145, 158, 170, 174, 177, 199, 205, 220, 223, 225, 230, 241, 255, 260, 265, 269, 279, 289, 293, 295, 312, 316, 322, 336, 355, 369, 372, 393, 410, 424, 433, 434, 446, 446, 457, 465, 465, 479, 483, 483, 508, 522, 523, 553, 559, 566, 567, 577, 579, 582, 584, 607, 638, 652, 668, 684, 731, 742, 808, 845, 867, 876, 879, 879, 885], "highest_polar_longitudinal_frequency_cm-1": 916}, "ground_state": {"method": "r²SCAN", "program": "dft", "energy_above_hull_meV_per_atom": 0, "magnetic_order": "none"}, "notes_on_the_results": {"notes": ["Of the 4.10 that the ions add to the mean permittivity, 0.38 comes from the vibration at 570 cm⁻¹ (kinetic energy 37% O, 35% F and 26% Al) and 0.37 from that at 409 cm⁻¹ (49% O and 41% Al). The lowest vibration that adds 0.1 or more is at 240 cm⁻¹ (63% F, 20% O and 14% Ge), and adds 0.17. The polar vibrations' mean frequency, weighted by what each adds and taken over inverse squares, is 390 cm⁻¹. That leaves out those under 166 cm⁻¹, which together add only 0.07.", "The lowest optical vibration's kinetic energy is 73% F, 12% Al and 10% O, and the highest one's 83% O.", "The structure's symmetry forbids piezoelectricity."]}, "run_times": {"this_property": ["r²SCAN DFPT Γ-point phonons, permittivity and Born charges with their ground state (36 atoms, 24 k-points, further k-points of its own for the field's response): 81 s on 16 vCPUs (AMD EPYC)."]}}